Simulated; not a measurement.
{"formula": "SiP2", "space_group": "Pa-3", "property": "surface energy and work function", "of": {"face": "(1 1 1)", "terminations": ["P, with 4 Si at 0.58 Å beneath it as cut", "3 P, with 3 P at 0.72 Å beneath it as cut"]}, "method": {"name": "r²SCAN on a slab", "program": "dft", "known_error": "In our r²SCAN tests, work functions were 0.2 eV too low on average and up to 0.7 (37 faces of 16 crystals), and five elements' mean surface energies within 21% of measurement; compounds' are untested."}, "notes": ["The surface stress is rough: in our test on one face of a metal, it went from 0.8 to 1.9 N/m with the mesh and the thickness.", "The cut breaks 15.9 Si–P (2.41 Å) and 1.8 P–P (2.15 Å) bonds per nm², for the two new faces together.", "The slab's two sides differ, so its energy and stress are their means, and any pair of numbers is in the order of the terminations.", "The slab is bare and stoichiometric. A learned potential (PET-OMat) chose its cut and starting positions, from which r²SCAN relaxed it, with its middle held. A reconstruction may have been missed, and no other thickness was tried.", "The remaining notes are on the crystal's structure and ground state.", "A real form can lie above another if it is made at high pressure or temperature. DFT can also misrank two forms, as r²SCAN puts rutile above anatase, and hcp Co above bcc."], "caution": "The crystal's structure or ground state is in some doubt; see the notes after the results.", "values": {"mean_surface_energy_J_per_m2": 1.09, "work_function_eV": [4.54, 5.7], "mean_tensile_surface_stress_averaged_over_directions_N_per_m": 1.8, "outer_atoms_move_out_from_slab_middle_A": [{"P": 0.36}, {"P": 0.07}]}, "structure": {"cell": {"a": 5.725}, "sites": [["Si", "4a", 0, 0, 0], ["P", "8c", 0.3914, 0.3914, 0.3914]], "relaxed_in": "r²SCAN", "starting_structure": "a measured one from the Crystallography Open Database", "slab": {"atoms": 48, "thickness_A": 13.2, "surface_cell": {"a": 8.1, "b": 8.1, "gamma": 60.0}}}, "ground_state": {"method": "r²SCAN", "program": "dft", "energy_above_hull_meV_per_atom": 14, "magnetic_order": "none"}, "notes_on_the_results": {"notes": ["Relaxing forms new P–P bonds of 2.29 Å in place of severed ones.", "Another cut of this face gives 1.0 J/m², as the mean of its two sides.", "The remaining notes are on the crystal's structure and ground state.", "The crystal lies 14 meV per atom above another structure of this formula, one from the Materials Project in space group Pbam, whose strongest bonds, judged by their lengths, form layers."]}, "run_times": {"this_property": ["The learned potential PET-OMat, first guess at the structure, which DFT may not use (12 atoms): 7 s on 4 vCPUs (AMD EPYC).", "The learned potential PET-OMat, screening and relaxations of candidate slabs, 4 runs: from 86 s (at most 112 atoms, 1 face) to 4.0 min (at most 112 atoms, 8 faces) on 16 vCPUs, summing to 8.4 min.", "r²SCAN relaxation in a fixed cell, 6 runs (cell with vacuum): from 24 s (24 atoms, 49 k-points, 5 steps) to 3.0 min (96 atoms, 15 k-points, 7 steps) on 16 vCPUs (AMD EPYC), summing to 8.3 min.", "r²SCAN single point, 10 runs: from 14 s (12 atoms, 1,200 k-points) to 2.6 min (96 atoms, 28 k-points, cell with vacuum) on 16 vCPUs (AMD EPYC), summing to 8.6 min.", "r²SCAN single point (12 atoms, 980 k-points): 46 s on 4 vCPUs (AMD EPYC).", "Together these used 6.8 vCPU-hours.", "These runs were for 6 cuts of its faces together."]}}